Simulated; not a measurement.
{"formula": "Ta14W", "space_group": "P4_2/mnm", "property": "plasma frequency and Fermi velocity", "method": {"name": "r²SCAN", "program": "The DFT code and BoltzTraP2 26.3.1", "known_error": "In our tests on 28 metals, its plasma frequencies missed the measured ones by 13% in the median and were mostly too high, most of all in the magnets Fe and FeSn, at 1.7 and 2.6 times the measured."}, "notes": ["BoltzTraP2 interpolated the bands from 1755 irreducible k-points. The sums over the Fermi surface are at 300 K, without spin–orbit coupling. The plasma frequency is Drude's, unscreened. All electrons are taken to have one mean free path λ, which isn't calculated. Correlations that make electrons heavier are left out."], "structure": {"cell": {"a": 10.158, "c": 5.315}, "sites": [["Ta", "4f", 0.3961, 0.3961, 0], ["Ta", "8i", 0.0666, 0.7412, 0], ["Ta", "8i", 0.1287, 0.465, 0], ["Ta", "8j", 0.1803, 0.1803, 0.2511], ["W", "2a", 0, 0, 0]], "relaxed_in": "r²SCAN", "starting_structure": "a calculated one from the Open Quantum Materials Database"}, "values": {"plasma_frequency_eV": 1.69, "rms_fermi_velocity_1e5_m_per_s": 1.78, "resistivity_times_mean_free_path_1e-16_ohm_m2": 34.1, "lowest_plasma_frequency_eV": 1.64, "highest_plasma_frequency_eV": 1.79, "resistivity_times_mean_free_path_along_best_axis_1e-16_ohm_m2": 31.4, "resistivity_times_mean_free_path_along_worst_axis_1e-16_ohm_m2": 35.7}, "ground_state": {"method": "r²SCAN", "program": "dft", "energy_above_hull_meV_per_atom": 2, "magnetic_order": "none"}, "notes_on_the_results": {"notes": ["The plasma frequency is 1.64 eV in the ab plane and 1.79 along c, with a root mean square of 1.69. On their own k-mesh, these sums have 0.63 states per eV and atom at the Fermi level.", "The resistivity times λ is 35.7 × 10⁻¹⁶ Ω m² in the ab plane and 31.4 along c, with a harmonic mean of 34.1."]}, "run_times": {"this_property": ["r²SCAN single point with band energies, 15 runs (30 atoms, 80 k-points): from 30 s (bands at 27 k-points) to 4.5 min (bands at 320 k-points) on 16 vCPUs, summing to 30 min.", "BoltzTraP2, band interpolation and Boltzmann transport, 6 runs (30 atoms): from 3 s (16 bands, 27 irreducible k-points) to 38 s (17 bands, 1,755 irreducible k-points) on 4 vCPUs (Intel Xeon), summing to 58 s.", "Together these used 8.1 vCPU-hours."]}}